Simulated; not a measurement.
{"formula": "Pd2Ag3Au4", "space_group": "C2/m", "property": "Mössbauer parameters", "of": {"nucleus": "197Au"}, "method": {"name": "r²SCAN", "program": "dft", "known_error": "Those of linear gold(I) were 11 to 38% too small, and those of square-planar gold(III) up to 1.9 mm/s off, most of all where the measured one is near zero."}, "notes": ["Spin–orbit coupling is left out, which can move the gradients at and beside Au. In our tests it moved some heavy elements' by next to nothing, and Bi's in Bi₂Se₃ by over half.", "Where the asymmetry is near 1, the signs and Vzz's axis say little."], "caution": "Some of these results are doubtful; see the notes after them.", "values": {"sites": {"Au1": {"isomer_shift_mm_per_s": null, "quadrupole_splitting_mm_per_s": -0.15, "Vzz_1e21_V_per_m2": -1.29, "asymmetry": 0.86, "Vzz_axis": "at 14° to its shortest bond (to Ag)"}, "Au2": {"isomer_shift_mm_per_s": null, "quadrupole_splitting_mm_per_s": 0.12, "Vzz_1e21_V_per_m2": 1.05, "asymmetry": 0.49, "Vzz_axis": "at 41° to its shortest bond (to Ag)"}}}, "structure": {"cell": {"a": 9.04, "b": 4.063, "c": 8.649, "beta": 108.02}, "sites": [["Pd", "4i", 0.3329, 0, 0.7781], ["Ag", "2a", 0, 0, 0], ["Ag", "4i", 0.3322, 0, 0.4442], ["Au", "4i", 0.0004, 0, 0.3319], ["Au", "4i", 0.3332, 0, 0.1116]], "relaxed_in": "r²SCAN", "starting_structure": "a calculated one from the Alexandria database"}, "ground_state": {"method": "r²SCAN", "program": "dft", "energy_above_hull_meV_per_atom": 2, "magnetic_order": "none"}, "notes_on_the_results": {"notes": ["The parameters are for atoms at rest. Velocities are for the γ ray of 77.3 keV. The splitting has the sign of eQVzz, for the ground level's tabulated quadrupole moment Q of +547 mb (Stone, IAEA, INDC(NDS)-0833, 2021). A site's number counts its element's sites in the structure's order.", "At Au1 the isomer shift comes out as +0.66 mm/s.", "At Au1, a coarser mesh of k-points changes the quadrupole splitting by 0.02 mm/s.", "At Au2 the isomer shift comes out as +0.45 mm/s.", "At Au2, a coarser mesh of k-points changes the quadrupole splitting by 0.01 mm/s.", "By Löwdin's projections in the DFT code, Au1's d orbitals hold 9.78 electrons, and dxy + dx²−y² − (dxz + dyz)/2 − dz² is 0.00, with z along the axis of Vzz; Au2's d orbitals hold 9.78 electrons, and dxy + dx²−y² − (dxz + dyz)/2 − dz² is −0.01, with z along the axis of Vzz. These counts move charge from anions to cations, so they compare only between sites with like neighbours, and to about 0.03 electron. A positive imbalance makes Vzz more positive, but uneven p orbitals, which aren't counted, often outweigh it.", "The isomer shift is against a source in Pt, from the density at the nucleus by a straight line that is fitted to the measured shifts of 12 sites. It misses those by nearly a fifth of their range, so the shift isn't given as a value."]}, "run_times": {"this_property": ["r²SCAN single point with electric field gradients (9 atoms, 2,560 k-points): 48 s on 16 vCPUs (Intel Xeon).", "r²SCAN single point with electric field gradients on a coarser k-mesh as a check (9 atoms, 1,296 k-points): 31 s on 16 vCPUs (Intel Xeon).", "r²SCAN single point (9 atoms, 576 k-points): 10 s on 16 vCPUs (AMD EPYC).", "Together these used 24 vCPU-minutes."]}}